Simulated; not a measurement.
{"formula": "Sr2GaSi3", "space_group": "Pmm2", "property": "surface energy and work function", "of": {"face": "(1 0 0)", "terminations": ["SrSi2, with SrGaSi at 2.09 Å beneath it as cut", "SrGaSi, with SrSi2 at 2.09 Å beneath it as cut"]}, "method": {"name": "r²SCAN on a slab", "program": "dft", "known_error": "In our r²SCAN tests, work functions were 0.2 eV too low on average and up to 0.7 (37 faces of 16 crystals), and five elements' mean surface energies within 21% of measurement; compounds' are untested."}, "notes": ["The surface stress is rough: in our test on one face of a metal, it went from 0.8 to 1.9 N/m with the mesh and the thickness.", "The slab's two sides differ, so its energy and stress are their means, and any pair of numbers is in the order of the terminations.", "The slab is bare and stoichiometric. A learned potential (PET-OMat) chose its cut and starting positions, from which r²SCAN relaxed it, with its middle held. A reconstruction may have been missed, and no other thickness was tried."], "structure": {"cell": {"a": 4.189, "b": 4.713, "c": 7.067}, "sites": [["Sr", "1a", 0, 0, 0], ["Sr", "1c", 0.5, 0, 0.4885], ["Ga", "1b", 0, 0.5, 0.6628], ["Si", "1b", 0, 0.5, 0.3208], ["Si", "1d", 0.5, 0.5, 0.1636], ["Si", "1d", 0.5, 0.5, 0.8304]], "relaxed_in": "r²SCAN", "starting_structure": "a calculated one from the Alexandria database", "slab": {"atoms": 24, "thickness_A": 16.8, "surface_cell": {"a": 4.71, "b": 7.07, "gamma": 90.0}}}, "values": {"mean_surface_energy_J_per_m2": 0.59, "work_function_eV": [3.35, 3.55], "mean_tensile_surface_stress_averaged_over_directions_N_per_m": 0.9, "outer_atoms_move_out_from_slab_middle_A": [{"Sr": 0.2, "Si": 0.01}, {"Sr": 0.18, "Ga": 0.24, "Si": -0.08}]}, "ground_state": {"method": "r²SCAN", "program": "dft", "energy_above_hull_meV_per_atom": 26, "magnetic_order": "none"}, "notes_on_the_results": {"notes": ["The cut breaks 18.0 Sr–Si (3.36 to 3.37 Å), 6.0 Sr–Ga (3.39 Å), 3.0 Ga–Si (2.41 Å), 3.0 Si–Si (2.37 Å) and 3.0 Sr–Sr (4.04 Å) bonds per nm², for the two new faces together."]}, "run_times": {"this_property": ["The learned potential PET-OMat, first guess at the structure, which DFT may not use (6 atoms): 13 s on 4 vCPUs (AMD EPYC).", "The learned potential PET-OMat, screening and relaxations of candidate slabs, 3 runs (at most 112 atoms): from 40 s (1 face) to 3.5 min (13 faces) on 16 vCPUs, summing to 5.0 min.", "r²SCAN relaxation in a fixed cell, 4 runs (cell with vacuum): from 24 s (12 atoms, 72 k-points, 5 steps) to 2.5 min (30 atoms, 30 k-points, 6 steps) on 16 vCPUs (Intel Xeon), summing to 5.0 min.", "r²SCAN single point, 8 runs: from 14 s (6 atoms, 1,536 k-points) to 94 s (30 atoms, 63 k-points, cell with vacuum) on 16 vCPUs (Intel Xeon), summing to 5.7 min.", "Together these used 4.2 vCPU-hours.", "These runs were for 4 cuts of its faces together."]}}